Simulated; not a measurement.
{"formula": "RbAl(SeO3)(SeO4)", "space_group": "R-3m", "property": "relaxed structure and formation energy", "method": {"name": "r²SCAN", "program": "dft", "known_error": "On oxides and halides in our tests, it missed measured formation enthalpies by 0.07 eV per atom and volumes by 1% on average. Its competing phases and elements may have used any of our builds. Put on one zero, their energies agreed within 0.13 meV per atom in nine of ten, but about one magnetic run in fifty ended in another state."}, "notes": ["A learned potential took the relaxation's first steps, and DFT finished it. No distortion of lower symmetry was looked for, except any that an order of spins or orbitals brings, so the crystal may be unstable against one.", "The hull is built from a list of measured and predicted phases of these elements, in the same method. Most of those were relaxed by a learned potential and then loosely by DFT, which in a few left the potential's cell as it was.", "A label such as Rb1 counts that element's sites, in the structure's order.", "The formation energy is relative to bcc Rb, fcc Al, trigonal Se and O₂ molecules.", "Our list of phases has no other structure of this formula, so none was compared.", "The gap in r²SCAN is typically 20 to 30% too narrow, by our tests."], "structure": {"cell": {"a": 5.292, "c": 41.309}, "sites": [["Rb", "3a", 0, 0, 0], ["Rb", "3b", 0, 0, 0.5], ["Al", "6c", 0, 0, 0.0988], ["Se", "6c", 0, 0, 0.2295], ["Se", "6c", 0, 0, 0.3877], ["O", "6c", 0, 0, 0.3487], ["O", "18h", 0.1637, 0.8363, 0.0675], ["O", "18h", 0.1642, 0.8358, 0.7898]], "relaxed_in": "r²SCAN", "before_relaxation": {"source": "a guess, made by putting other elements into another crystal's structure, and relaxing or resizing it with learned potentials", "space_group": "R-3m", "cell": {"a": 5.289, "c": 41.448}, "sites": [["Rb", "3a", 0, 0, 0], ["Rb", "3b", 0, 0, 0.5], ["Al", "6c", 0, 0, 0.0991], ["Se", "6c", 0, 0, 0.2291], ["Se", "6c", 0, 0, 0.3881], ["O", "6c", 0, 0, 0.3492], ["O", "18h", 0.1632, 0.8368, 0.0678], ["O", "18h", 0.1643, 0.8357, 0.7901]]}}, "values": {"formation_energy_eV_per_atom": -1.586, "energy_above_hull_meV_per_atom": 10, "cohesive_energy_eV_per_atom": 4.25, "band_gap_eV": 3.57, "gap_is_direct": true, "least_direct_gap_eV": 3.57, "density_g_per_cm3": 3.8, "volume_Å3_per_atom": 15.18, "magnetic_order": "none", "dimensions_of_bonding": 3, "is_polar": false, "nearest_neighbours_Å": {"Se–O": 1.61, "Al–O": 1.85, "Rb–O": 3.12}, "neighbours": {"Rb1": "12 O (6 at 3.12 and 6 at 3.17 Å)", "Rb2": "12 O at 3.20 Å", "Al": "6 O (3 at 1.85 and 3 at 1.98 Å) [AlO₆ octahedron, angles 82 to 93°]", "Se1": "3 O at 1.70 Å [SeO₃ trigonal pyramid]", "Se2": "4 O (1 at 1.61 and 3 at 1.65 Å) [SeO₄ tetrahedron]", "O1": "1 Se at 1.61 Å and 3 Rb at 3.12 Å", "O2": "1 Se at 1.65 Å, 1 Al at 1.98 Å (Se–O–Al 158°) and 1 Rb at 3.17 Å", "O3": "1 Se at 1.70 Å, 1 Al at 1.85 Å (Se–O–Al 119°) and 2 Rb at 3.20 Å"}, "lowest_mixture_of_other_formulas": [{"formula": "RbAl(SeO4)2", "space_group": "P-3", "share_of_atoms": 0.545, "formation_energy_eV_per_atom": -1.505, "structure_is_from": "Alexandria"}, {"formula": "RbAl(SeO3)2", "space_group": "Pnma", "share_of_atoms": 0.455, "formation_energy_eV_per_atom": -1.704, "structure_is_by_analogy": true}], "energy_above_that_mixture_meV_per_atom": 10}, "notes_on_the_results": {"notes": ["Through its 6 O, Al shares corners with 6 Se. Through its 3 O, Se1 shares corners with 3 Al. Through its 4 O, Se2 shares corners with 3 Al. That count leaves out Rb.", "The relaxed crystal is itself among the listed phases, one built by analogy with a form of RbFeSe₂O₇.", "No moments survive from a start with parallel spins.", "The band gap is direct, at Γ."]}, "run_times": {"relaxation_and_ground_state": ["The learned potential PET-MAD, first guess at the structure, which DFT may not use (22 atoms): 14 s on 4 vCPUs (Intel Xeon).", "r²SCAN single point, 2 runs (22 atoms): 15 s (49 k-points, spin-polarised) and 19 s (121 k-points) on 4 vCPUs (Intel Xeon).", "r²SCAN relaxation (22 atoms, 49 k-points, 5 steps): 7 s on 16 vCPUs (Intel Xeon).", "r²SCAN single point with band energies (22 atoms, 49 k-points, bands at 39 k-points): 7 s on 16 vCPUs (Intel Xeon).", "r²SCAN single point with band energies (22 atoms, 49 k-points, bands at 7 k-points): 16 s on 4 vCPUs (Intel Xeon).", "Together these used 8.0 vCPU-minutes."]}}